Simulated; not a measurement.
{"formula": "CuNi2(PO4)2", "space_group": "P2_1/c", "property": "surface energy and band edges", "of": {"face": "(1 3 -1)", "termination": "half a plane of O, with half a plane of O at 0.55 Å and 4 O at 0.72 Å beneath it as cut"}, "method": {"name": "r²SCAN+U (U = 2.4 eV on Ni) on a slab, with HSE06 for the band edges that are marked so", "program": "dft"}, "notes": ["The cut isn't flat, but goes round some atoms.", "The cut breaks 7.4 Ni–O (2.02 to 2.04 Å) and 3.7 Cu–O (1.94 to 2.00 Å) bonds per nm², besides 3.7 Cu–O (2.68 Å) and 1.8 Ni–O (2.74 Å) contacts, for the two new faces together.", "With a U, the d or f electrons at a face may have several states, and no other was sought.", "The slab is bare and stoichiometric. A learned potential (PET-OMat) chose its cut and starting positions, from which r²SCAN+U relaxed it, with its middle held.", "The remaining notes are on the crystal's structure and ground state.", "r²SCAN+U can choose the wrong magnetic order, or give one to a crystal that really has none."], "caution": "Some of these results are doubtful; see the notes after them.", "structure": {"cell": {"a": 4.67, "b": 9.453, "c": 7.89, "beta": 125.63}, "sites": [["Cu", "2a", 0, 0, 0], ["Ni", "4e", 0.1763, 0.1247, 0.649], ["P", "4e", 0.3414, 0.6776, 0.3503], ["O", "4e", 0.0826, 0.584, 0.1598], ["O", "4e", 0.2195, 0.6699, 0.8258], ["O", "4e", 0.2963, 0.1748, 0.1163], ["O", "4e", 0.3874, 0.6121, 0.5458]], "relaxed_in": "r²SCAN+U (U = 2.4 eV on Ni)", "starting_structure": "a calculated one from the Materials Project", "slab": {"atoms": 156, "thickness_A": 15.7, "surface_cell": {"a": 6.41, "b": 16.9, "gamma": 90.5}}}, "values": {"surface_energy_J_per_m2": null, "ionisation_energy_eV": null, "electron_affinity_eV": null}, "ground_state": {"method": "r²SCAN+U", "program": "dft", "energy_above_hull_meV_per_atom": 0, "magnetic_order": "ferrimagnetic"}, "notes_on_the_results": {"notes": ["Those differ slightly, which adds to the error of any difference between the runs, and can by itself fail a check.", "The slab, or the cell that it's set against, may not have kept the crystal's state of spins and orbitals, since the slab has under a quarter of that cell's gap. So its figures are unreliable, and none is given as a value.", "The remaining notes are on the crystal's structure and ground state.", "The crystal has moments on Cu, which has no U, and in our tests on such compounds the gap in r²SCAN+U was typically a third of HSE06's."], "on_the_method": {"known_error": "None applies, since it gives no value."}}, "run_times": {"this_property": ["The learned potential PET-OMat, first guess at the structure, which DFT may not use (26 atoms): 11 s on 4 vCPUs (AMD EPYC).", "The learned potential PET-OMat, screening and relaxations of candidate slabs, 5 runs: from 8 s (at most 96 atoms) to 9.1 min (at most 96 atoms, 10 faces) on 16 vCPUs (AMD EPYC), summing to 18 min.", "r²SCAN+U relaxation in a fixed cell, 4 runs (spin-polarised, cell with vacuum): from 64 s (52 atoms, 8 k-points, 5 steps) to 5.3 min (78 atoms, 20 k-points, 7 steps) on 16 vCPUs (AMD EPYC), summing to 9.7 min.", "r²SCAN+U single point, 16 runs (spin-polarised): from 12 s (26 atoms, 60 k-points) to 13 min (78 atoms, 108 k-points, cell with vacuum) on 16 vCPUs (AMD EPYC), summing to 39 min.", "r²SCAN+U single point with band energies, 4 runs (spin-polarised): from 12 s (26 atoms, 45 k-points, bands at 1 k-point) to 7.2 min (156 atoms, 10 k-points, bands at 17 k-points, cell with vacuum) on 16 vCPUs (AMD EPYC), summing to 15 min.", "HSE06 single point with band energies (26 atoms, 45 k-points, bands at 4 k-points, spin-polarised): 77 s on 16 vCPUs (AMD EPYC).", "HSE06 single point, 2 runs (52 atoms, spin-polarised, cell with vacuum): 3.4 min (6 k-points) and 8.9 min (12 k-points) on 16 vCPUs (AMD EPYC).", "r²SCAN+U relaxation in a fixed cell (104 atoms, 3 k-points, spin-polarised, cell with vacuum, 8 steps): 26 min on 16 vCPUs (AMD EPYC).", "r²SCAN+U relaxation in a fixed cell (156 atoms, 8 k-points, spin-polarised, cell with vacuum, 6 steps): 41 min on 32 vCPUs (AMD EPYC).", "HSE06 single point, with its SCF unconverged (104 atoms, 3 k-points, spin-polarised, cell with vacuum): 21 min on 32 vCPUs (AMD EPYC).", "HSE06 single point (104 atoms, 3 k-points, spin-polarised, cell with vacuum): 3.2 h on 32 vCPUs (AMD EPYC).", "Together these used 169 vCPU-hours.", "These runs were for 4 cuts of its faces together."]}}